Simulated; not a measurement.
{"formula": "Zn2BeO3", "space_group": "Imm2", "property": "point defect", "of": {"defect": "F on O's site", "site": ["O", "2b", 0, 0.5, 0.298]}, "method": {"name": "HSE06 supercell at one k-point, with the atoms held where r²SCAN left them after a search in PBEsol, and corrected for its size", "program": "VASP 6.6.1, with our DFT code for the band gap and the permittivities, and pydefect 0.10.1 for the correction", "known_error": "Twenty donors' levels were 0.13 eV from measured ones on average, but the eight deeper than 0.1 eV were 0.3 off and the worst 1.2."}, "notes": ["Only the nearest neighbours are listed, so longer bonds may be left out.", "The remaining notes are on the crystal's structure and ground state.", "The gap of an oxide of Zn, Cd, In or tetravalent Sn in r²SCAN is often half the real one."], "caution": "Some of these results are doubtful; see the notes after them.", "structure": {"cell": {"a": 2.985, "b": 9.104, "c": 4.371}, "sites": [["Zn", "4d", 0, 0.3382, 0], ["Be", "2a", 0, 0, 0.0028], ["O", "2b", 0, 0.5, 0.298], ["O", "4d", 0, 0.1483, 0.2114]], "relaxed_in": "r²SCAN", "starting_structure": "a calculated one from the Alexandria database"}, "values": {"host_band_gap_eV": 3.57, "stable_charges": [1, 0], "transition_levels": [{"charges": "+1/0", "above_valence_band_eV": 3.52, "below_conduction_band_eV": 0.06, "kind": "shallow donor"}]}, "ground_state": {"method": "r²SCAN", "program": "our DFT code", "energy_above_hull_meV_per_atom": 64, "magnetic_order": "none"}, "notes_on_the_results": {"notes": ["Charges from +1 to −1 were calculated, in a supercell of 96 atoms whose images lie 10.6 Å apart. There, at one mean-value k-point, away from Γ, VASP relaxed 13 defect structures with PBEsol, and then, with r²SCAN, the best at each charge that the defect held. A relaxation stops, often at its first step in the second functional, once it is predicted to gain under 4 meV more in the first or 8 meV in the second, and that gain is counted. One that runs out of steps may have up to 50 meV left. The size correction (after Kumagai and Oba) uses a static permittivity of 8.0 to 10.5 by axis. Of two sites it is on the one that is lowest at a charge of +1, by 0.12 eV in PBEsol. Its other charges were started only there, and on another site its levels may differ.", "VASP then ran HSE06 on two of the defect's structures and on the perfect cell, with the atoms held. Those are the states that were stable in r²SCAN or might become so, and the hybrid hasn't tested any other charge. The valence-band top is the perfect cell's highest level, moved by r²SCAN's step from its k-point to the true top, and the gap of 3.6 eV is HSE06's by our DFT code.", "As the Fermi level rises through the gap, the defect's charge goes from +1 to 0. (+1/0) is shallow: no deeper state of its electron was found, and a hydrogen-like model with a calculated band mass of 0.32 free-electron masses binds it by roughly 0.055 eV. No negative state was found to be stable in the gap.", "Counting from the valence-band top, the study from r²SCAN's energies, in the same gap, has (+1/0) shallow, about 0.055 eV from the conduction-band bottom by a hydrogen-like model.", "At a charge of +1, it has 1 Be at 1.78 Å and 2 Zn at 2.08 Å, where O had 2 Be at 1.74 Å and 2 Zn at 1.97 Å (of which 1 Be is now 2.52 Å away), and lies 0.3 Å off the site.", "In HSE06 some of the charge is in a band at a charge of 0, so that state is left out.", "At a charge of −1 the extra electrons spread widely from each of the search's usual starting structures that settled in PBEsol, whose conduction band lies too low. So four distorted starting structures were relaxed again at a k-point where that band lies 1.07 eV higher. The lowest structure that kept those electrons localised was relaxed in r²SCAN at the usual k-point, but gave no such state there. A DX centre isn't ruled out.", "These further numbers aren't settled. A state at a charge of 0 isn't counted, since some of the charge is in a band. If it is counted, then by HSE06's own states, at +1 and 0, (+1/0) lies 0.21 eV inside the conduction band. The energy of so spread an electron depends on the cell. At its one k-point, the perfect crystal's lowest empty level lies 0.66 eV above the conduction-band bottom, and the electron gains up to 0.14 eV by exchange with itself.", "A shallow level's depth isn't the hybrid's own, since the model takes its mass and permittivity from the study in r²SCAN. HSE06 often makes so wide a gap too narrow, by a few tenths of an eV or, in the widest, by over 2 eV, so levels may lie further from one edge or both than is given, and one just inside the true gap may be missed."]}, "run_times": {"this_property": ["Our DFT code, r²SCAN single point (6 atoms, 144 k-points): 5 s on 4 vCPUs (Intel Xeon 6975P-C).", "Our DFT code, HSE06 single point (6 atoms, 144 k-points): 10 s on 16 vCPUs (AMD EPYC).", "Our DFT code, r²SCAN single point with band energies (6 atoms, 384 k-points, bands at 4 k-points): 4 s on 4 vCPUs (AMD EPYC).", "Our DFT code, r²SCAN DFPT Γ-point phonons, permittivity and Born charges with their ground state (6 atoms, 243 k-points, further k-points of its own for the field's response): 36 s on 4 vCPUs (Intel Xeon 6975P-C).", "pydefect, finite-size charge corrections, 13 runs: 2 to 3 s each on 4 vCPUs (AMD EPYC), summing to 35 s.", "Its runs, timed or not, include those on the perfect crystal, and the semilocal search for the defect's structures."]}}